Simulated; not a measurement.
{"material": "amorphous As₂₁Sb₉S₅₆Se₁₄", "family": "chalcogenide glasses", "design": {"Ge": 0, "As": 21, "Sb": 9, "Si": 0, "Ga": 0, "chalcogens": {"S": 80, "Se": 20}}, "nominal_atomic_percent": {"As": 21, "Sb": 9, "S": 56.0, "Se": 14.0}, "method": "One small cell of this glass, which a learned potential quenched from the melt. r²SCAN-D3 in the DFT code relaxed the atoms without spin, in a cell whose volume the potential had set, and HSE06 was run on the result. A gap lies between a cell's highest filled and lowest empty levels at Γ. The gap without tail states leaves about four orbitals per hundred atoms out of each band. The formation energy is from the elements' crystals, with no correction. The quench is many orders of magnitude faster than any real melt's, and the glass has no hydrogen or pores, so a deposited film may be denser or lighter. This composition may crystallise or unmix when it is really melted. In tests r²SCAN-D3 lowered the potential's resting cells by 20 to 75 meV/atom, so the potential's structures are approximate. No glass with Sb and without Ge was compared with measurements. In such selenides this potential has given Sb four Se at 2.72 Å, where measured Ge–Ga–Sb–Se glasses have three at 2.58 Å, so this network may be its artefact.", "check_against_measurements": "None of these values has been checked against measurements.", "atoms_in_the_cell": {"As": 16, "S": 44, "Sb": 8, "Se": 11}, "shows_crystalline_order": false, "formation_energy_ev_per_atom": -0.051, "relaxation": {"converged": true, "steps": 17, "energy_change_ev": -2.681, "largest_force_left_ev_per_angstrom": 0.035}, "structure_from_the_learned_potential": {"cubic_cell_side_angstrom": 13.01, "positions_angstrom": {"As": [[11.679, 6.634, 2.858], [1.6, 9.142, 8.329], [1.072, 1.556, 3.9], [8.281, 5.374, 5.829], [4.599, 0.935, 1.556], [7.003, 9.338, 7.607], [5.981, 0.998, 9.663], [7.755, 1.261, 1.475], [2.198, 12.611, 12.696], [9.003, 6.203, 0.335], [11.873, 11.855, 12.953], [4.877, 11.81, 6.87], [9.721, 9.144, 11.618], [9.22, 7.013, 8.511], [6.093, 5.537, 2.076], [3.302, 7.163, 5.805]], "S": [[12.507, 9.816, 3.372], [5.271, 7.461, 4.732], [8.964, 8.522, 6.821], [8.334, 7.299, 11.472], [7.183, 3.492, 5.077], [4.009, 5.224, 6.709], [11.145, 8.725, 9.925], [10.081, 4.278, 6.808], [7.374, 4.636, 0.404], [8.507, 1.983, 5.492], [11.617, 0.973, 12.195], [2.738, 5.471, 10.129], [2.691, 10.614, 4.416], [9.709, 1.668, 3.908], [5.796, 7.524, 0.99], [12.914, 5.721, 4.501], [9.893, 5.247, 3.106], [1.077, 9.238, 11.988], [10.829, 11.578, 6.093], [12.741, 1.851, 5.712], [4.556, 10.937, 10.117], [2.96, 8.517, 11.776], [8.58, 12.235, 0.606], [2.445, 1.766, 0.091], [2.345, 2.04, 7.993], [6.611, 10.74, 5.865], [4.015, 12.911, 10.135], [3.994, 11.874, 0.909], [4.164, 4.504, 1.577], [0.652, 5.704, 0.386], [0.333, 8.619, 6.553], [6.088, 1.42, 12.944], [10.334, 12.006, 1.651], [11.034, 5.95, 7.553], [8.491, 2.552, 11.239], [3.7, 8.573, 7.574], [7.971, 10.894, 9.017], [2.482, 7.876, 2.503], [0.643, 12.129, 1.305], [9.778, 3.941, 10.479], [6.386, 0.336, 2.976], [11.002, 11.882, 8.063], [2.712, 2.985, 4.452], [11.091, 8.428, 0.275]], "Sb": [[12.577, 7.224, 11.629], [0.321, 10.904, 5.636], [2.954, 6.543, 0.529], [1.837, 3.977, 6.572], [9.658, 0.409, 10.811], [4.673, 8.911, 2.825], [11.478, 3.612, 4.29], [2.77, 2.921, 10.263]], "Se": [[6.686, 10.832, 10.836], [3.732, 12.486, 4.844], [5.947, 0.907, 7.251], [1.564, 11.525, 7.991], [12.795, 2.809, 2.245], [0.816, 5.899, 9.276], [5.287, 3.27, 9.937], [10.842, 8.6, 4.051], [7.297, 5.598, 7.995], [10.805, 4.756, 12.29], [10.714, 1.03, 8.476]]}}, "structure_relaxed_by_dft": {"cubic_cell_side_angstrom": 13.01, "positions_angstrom": {"As": [[11.925, 6.935, 2.917], [1.549, 8.949, 8.359], [1.34, 1.727, 3.627], [8.131, 5.217, 5.553], [4.561, 0.565, 2.075], [6.927, 9.243, 7.728], [5.936, 0.993, 9.713], [7.735, 0.376, 1.654], [2.064, 12.752, 12.984], [9.032, 6.63, 0.16], [11.705, 12.182, 12.832], [4.873, 11.726, 7.015], [10.193, 9.379, 11.327], [9.226, 6.857, 8.391], [6.301, 5.834, 1.963], [3.387, 6.891, 5.915]], "S": [[12.205, 10.158, 3.559], [5.357, 7.255, 4.835], [8.984, 8.706, 7.03], [8.463, 7.849, 11.365], [7.041, 3.306, 4.903], [4.159, 5.014, 6.853], [11.573, 8.553, 9.754], [10.025, 4.192, 6.409], [7.236, 5.258, 12.982], [8.531, 1.875, 5.024], [10.904, 1.308, 12.679], [2.562, 5.083, 9.912], [2.324, 11.026, 4.382], [9.737, 1.998, 3.42], [5.968, 8.012, 1.39], [12.993, 5.682, 4.486], [10.225, 5.467, 2.67], [1.596, 9.029, 11.871], [11.026, 11.839, 6.246], [12.878, 2.066, 5.378], [4.173, 10.976, 10.164], [3.393, 8.101, 11.86], [8.387, 11.609, 0.265], [2.636, 1.783, 0.579], [2.215, 1.906, 7.885], [6.676, 10.727, 6.018], [4.109, 12.973, 10.629], [3.733, 11.676, 1.124], [4.294, 4.852, 1.408], [0.919, 5.708, 0.3], [0.234, 8.405, 6.582], [6.05, 1.377, 0.536], [10.127, 11.287, 1.285], [10.876, 5.978, 6.941], [8.604, 3.002, 10.443], [3.662, 8.448, 7.574], [7.484, 10.729, 9.439], [2.461, 8.207, 2.664], [0.28, 12.287, 1.382], [10.126, 4.346, 10.259], [6.365, 12.364, 3.08], [10.882, 11.867, 8.222], [2.917, 3.186, 4.361], [11.465, 8.64, 0.059]], "Sb": [[12.854, 7.256, 11.521], [0.256, 10.698, 5.798], [2.963, 6.759, 0.863], [1.909, 3.888, 6.49], [9.598, 0.733, 10.687], [4.753, 9.088, 3.283], [11.582, 3.706, 3.932], [2.447, 2.614, 10.221]], "Se": [[6.022, 10.118, 10.986], [3.546, 12.646, 5.189], [5.729, 0.952, 7.291], [1.428, 11.345, 8.085], [0.013, 2.894, 1.977], [0.563, 5.74, 9.419], [5.027, 3.103, 10.305], [10.73, 8.646, 4.136], [7.294, 5.559, 7.788], [10.702, 4.989, 12.305], [11.588, 0.845, 9.022]]}}, "run_times": ["a learned potential's quench at 0.5 K/ps in LAMMPS, 4 melts to a run, 4 runs (400 atoms): 4,564 to 4,635 s each on 4 vCPUs (Intel Xeon).", "a learned potential's quench of 6 small cells in LAMMPS (80 atoms): 272 s on 4 vCPUs (AMD EPYC).", "r²SCAN-D3 relaxation, 6 runs (79 to 81 atoms): 112 to 222 s each on 16 vCPUs (AMD EPYC, Intel Xeon).", "r²SCAN-D3 single point, 6 runs (79 to 81 atoms): 8 to 11 s each on 16 vCPUs (AMD EPYC, Intel Xeon).", "HSE06 single point, 6 runs (79 to 81 atoms): 18 to 44 s each on 16 vCPUs (AMD EPYC, Intel Xeon)."]}